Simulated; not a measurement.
{"formula": "La4RuSn8", "space_group": "Pmm2", "property": "electric field gradients and quadrupole couplings", "method": {"name": "r²SCAN", "program": "dft", "known_error": "In our tests on 74 crystals, none a known magnet or with a U, 83 quadrupole couplings lay typically 10% from the measured ones, but small ones can be far off, and in four salts with nearly degenerate d orbitals Fe's Mössbauer splittings were mostly 1.6 to 3 times too large."}, "notes": ["The gradients are for atoms at rest. Vzz is the tensor's principal value of largest size. A coupling is the size of eQVzz/h, for the isotope's tabulated quadrupole moment Q (Stone, IAEA, INDC(NDS)-0833, 2021). A site's number counts its element's sites in the structure's order.", "Spin–orbit coupling is left out, which can move the gradients at and beside Sn. In our tests it moved some heavy elements' by next to nothing, and Bi's in Bi₂Se₃ by over half.", "The gradients are those of the magnetic state, whose order, uneven filling of the orbitals or slight distortion can give a site a gradient or an asymmetry that the structure's symmetry forbids. Where it makes a site's atoms differ, the largest is given. An NQR line leaves out the hyperfine field of that order, which would split it."], "caution": "Some of these results are doubtful; see the notes after them.", "values": {"sites": {"La1": {"Vzz_1e21_V_per_m2": -1.99, "asymmetry": 0.05, "Vzz_axis": "along a", "isotope": "139La", "quadrupole_coupling_size_MHz": 9.94, "highest_NQR_line_MHz": 2.13}, "La2": {"Vzz_1e21_V_per_m2": -1.52, "asymmetry": 0.91, "Vzz_axis": "along a", "isotope": "139La", "quadrupole_coupling_size_MHz": 7.55, "highest_NQR_line_MHz": 1.47}, "La3": {"Vzz_1e21_V_per_m2": 2.38, "asymmetry": 0.71, "Vzz_axis": "along c", "isotope": "139La", "quadrupole_coupling_size_MHz": 11.9, "highest_NQR_line_MHz": 2.41}, "La4": {"Vzz_1e21_V_per_m2": 4.75, "asymmetry": 0.51, "Vzz_axis": "along c", "isotope": "139La", "quadrupole_coupling_size_MHz": 23.7, "highest_NQR_line_MHz": 4.93}, "Ru": {"Vzz_1e21_V_per_m2": -2.94, "asymmetry": 0.22, "isotope": "101Ru", "quadrupole_coupling_size_MHz": 32.7, "highest_NQR_line_MHz": 9.72}, "Sn1": {"Vzz_1e21_V_per_m2": -19.5, "asymmetry": 0.08}, "Sn2": {"Vzz_1e21_V_per_m2": 9.09, "asymmetry": 0.1}, "Sn3": {"Vzz_1e21_V_per_m2": -20.2, "asymmetry": 0.51}, "Sn4": {"Vzz_1e21_V_per_m2": 30.3, "asymmetry": 0.12}, "Sn5": {"Vzz_1e21_V_per_m2": -19.6, "asymmetry": 0.33}, "Sn6": {"Vzz_1e21_V_per_m2": 32.3, "asymmetry": 0.03}, "Sn7": {"Vzz_1e21_V_per_m2": -16.6, "asymmetry": 0.84}, "Sn8": {"Vzz_1e21_V_per_m2": -21.9, "asymmetry": 0.1}}}, "structure": {"cell": {"a": 4.53, "b": 4.649, "c": 17.593}, "sites": [["La", "1a", 0, 0, 0], ["La", "1b", 0, 0.5, 0.4924], ["La", "1c", 0.5, 0, 0.2011], ["La", "1d", 0.5, 0.5, 0.7048], ["Ru", "1a", 0, 0, 0.7911], ["Sn", "1a", 0, 0, 0.3506], ["Sn", "1a", 0, 0, 0.6438], ["Sn", "1b", 0, 0.5, 0.1545], ["Sn", "1b", 0, 0.5, 0.8616], ["Sn", "1c", 0.5, 0, 0.5368], ["Sn", "1c", 0.5, 0, 0.8625], ["Sn", "1d", 0.5, 0.5, 0.0413], ["Sn", "1d", 0.5, 0.5, 0.3428]], "relaxed_in": "r²SCAN", "starting_structure": "a calculated one from the Alexandria database"}, "ground_state": {"method": "r²SCAN", "program": "dft", "energy_above_hull_meV_per_atom": 54, "magnetic_order": "antiferromagnetic", "kind_of_order_is_decided_in_this_method": false}, "notes_on_the_results": {"notes": ["At Ru, Sn1, Sn2, Sn3, Sn4, Sn5, Sn6, Sn7 and Sn8, a coarser mesh of k-points may change the gradient by up to a quarter, or by 0.04 × 10²¹ V/m² where it is small.", "Where the asymmetry is near 1, Vzz's sign and axis say little.", "The remaining notes are on the crystal's structure and ground state.", "The magnetic order is undecided, since the lowest states are too close to rank with confidence. Only some starts reach its moments, and DFT often gives such a metal moments that the real one lacks, so this one's may not be real."]}, "run_times": {"this_property": ["r²SCAN single point with electric field gradients, 2 runs (26 atoms, spin-polarised): 2.9 min (80 k-points) and 3.6 min (128 k-points) on 16 vCPUs (AMD EPYC)."]}}